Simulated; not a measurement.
{"formula": "Ca2Pd3SnGe4", "space_group": "P-4m2", "property": "relaxed structure and formation energy", "method": {"name": "r²SCAN", "program": "dft", "known_error": "On alloys and other crystals with few anions or none in our tests, it missed measured formation enthalpies by 0.05 eV per atom and volumes by 1.5% on average. Its competing phases and elements may have used any of our builds. Put on one zero, their energies agreed within 0.13 meV per atom in nine of ten, but about one magnetic run in fifty ended in another state."}, "notes": ["A learned potential took the relaxation's first steps, and DFT finished it. No distortion of lower symmetry was looked for, except any that an order of spins or orbitals brings, so the crystal may be unstable against one.", "The values with spin–orbit coupling rest on a further run, with no atom moved. All the others leave it out.", "The hull is built from a list of measured and predicted phases of these elements, in the same method. Most of those were relaxed by a learned potential and then loosely by DFT, which in a few left the potential's cell as it was.", "In our tests the cohesive energies of 22 transition metals missed by 0.4 eV per atom on average, and a compound carries its elements' errors in proportion.", "The states at the Fermi level are averaged over about 0.1 eV.", "A label such as Pd1 counts that element's sites, in the structure's order.", "Our list of phases has no other structure of this formula, so none was compared.", "r²SCAN puts grey tin, the reference for Sn, about 0.1 eV per atom too far below white tin, the metal (against the real difference in Mehl et al., arXiv:2010.07168). So a metal's formation energy can be about 0.1 eV too high for each Sn atom, as our fit to measured intermetallics also finds, with a wide scatter. That changes its energy above the hull only where elemental Sn is a competing phase."], "structure": {"cell": {"a": 4.202, "c": 11.183}, "sites": [["Ca", "2g", 0, 0.5, 0.2609], ["Pd", "1a", 0, 0, 0], ["Pd", "2g", 0, 0.5, 0.6281], ["Sn", "1b", 0.5, 0.5, 0], ["Ge", "1c", 0.5, 0.5, 0.5], ["Ge", "1d", 0, 0, 0.5], ["Ge", "2g", 0, 0.5, 0.8456]], "relaxed_in": "r²SCAN", "before_relaxation": {"source": "a calculated one from the Alexandria database", "space_group": "P-4m2", "cell": {"a": 4.263, "c": 11.19}, "sites": [["Ca", "2g", 0, 0.5, 0.2614], ["Pd", "1a", 0, 0, 0], ["Pd", "2g", 0, 0.5, 0.6265], ["Sn", "1b", 0.5, 0.5, 0], ["Ge", "1c", 0.5, 0.5, 0.5], ["Ge", "1d", 0, 0, 0.5], ["Ge", "2g", 0, 0.5, 0.8454]]}}, "values": {"formation_energy_eV_per_atom": -0.584, "energy_above_hull_meV_per_atom": 59, "cohesive_energy_eV_per_atom": 4.11, "band_gap_eV": 0.0, "states_at_fermi_level_per_eV_per_atom": 0.33, "unenhanced_sommerfeld_coefficient_mJ_per_K2_per_mol_of_atoms": 0.78, "density_g_per_cm3": 6.8, "volume_Å3_per_atom": 19.74, "magnetic_order": "none", "formation_energy_with_spin_orbit_eV_per_atom": -0.581, "band_gap_with_spin_orbit_eV": 0.0, "states_at_fermi_level_with_spin_orbit_per_eV_per_atom": 0.33, "dimensions_of_bonding": 3, "is_polar": false, "nearest_neighbours_Å": {"Pd–Ge": 2.43, "Sn–Ge": 2.72, "Ca–Ge": 3.2}, "neighbours": {"Ca": "8 Ge (4 at 3.20 and 4 at 3.40 Å), 6 Pd (4 at 3.22 and 2 at 3.60 Å) and 2 Sn at 3.60 Å", "Pd1": "4 Ge at 2.72 Å, 4 Sn at 2.97 Å and 4 Ca at 3.60 Å", "Pd2": "5 Ge (1 at 2.43 and 4 at 2.54 Å) and 4 Ca at 3.22 Å", "Sn": "4 Ge at 2.72 Å, 4 Pd at 2.97 Å and 4 Ca at 3.60 Å", "Ge1 and Ge2": "4 Pd at 2.54 Å, 4 Ge at 2.97 Å and 4 Ca at 3.40 Å [distorted cuboctahedron]", "Ge3": "3 Pd (1 at 2.43 and 2 at 2.72 Å), 2 Sn at 2.72 Å and 4 Ca at 3.20 Å"}, "lowest_mixture_of_other_formulas": [{"formula": "Ca2PdGe3", "space_group": "P6/mmm", "share_of_atoms": 0.4, "formation_energy_eV_per_atom": -0.746}, {"formula": "CaPd2Ge2", "space_group": "I4/mmm", "share_of_atoms": 0.333, "formation_energy_eV_per_atom": -0.729, "structure_is_from": "the Materials Project"}, {"formula": "PdSn", "space_group": "Pnma", "share_of_atoms": 0.2, "formation_energy_eV_per_atom": -0.503, "structure_is_from": "the Materials Project"}, {"formula": "Ge", "share_of_atoms": 0.067}], "energy_above_that_mixture_meV_per_atom": 59}, "notes_on_the_results": {"notes": ["The formation energy is relative to fcc Ca, fcc Pd (ferromagnetic in r²SCAN, unlike the real metal; the moments lower that metal by about 10 meV per Pd atom), grey Sn and diamond Ge.", "No lower state came from starting with parallel or opposed spins."]}, "run_times": {"relaxation_and_ground_state": ["The learned potential PET-MAD, first guess at the structure, which DFT may not use (10 atoms): 16 s on 4 vCPUs (AMD EPYC).", "r²SCAN single point, 9 runs (10 atoms): from 14 s (196 k-points, light settings) to 39 s (196 k-points, spin-polarised, light settings) on 4 vCPUs (AMD EPYC), summing to 3.8 min.", "r²SCAN single point, 3 runs (20 atoms, spin-polarised, light settings): from 12 s (98 k-points) to 34 s (108 k-points) on 16 vCPUs (AMD EPYC), summing to 59 s.", "r²SCAN relaxation (10 atoms, 196 k-points, 5 steps): 23 s on 16 vCPUs (AMD EPYC).", "r²SCAN single point with band energies (10 atoms, 256 k-points, bands at 121 k-points): 17 s on 16 vCPUs (AMD EPYC).", "r²SCAN single point with density of states (10 atoms, 147 k-points, 1,176-point k-mesh for the density of states): 16 s on 16 vCPUs (AMD EPYC).", "r²SCAN+SOC single point with density of states (10 atoms, 147 k-points, 1,176-point k-mesh for the density of states): 43 s on 16 vCPUs (AMD EPYC).", "Together these used 59 vCPU-minutes."]}}